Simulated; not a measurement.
{"formula": "MgNi7As2", "space_group": "I4/mmm", "property": "optical response and colour of a metal", "method": {"name": "r²SCAN", "program": "dft", "known_error": "In our tests on 21 metals, its reflectance near 633 nm missed the measured one by 4 percentage points in the median, but by 19 to 28 in copper, TiN and AuAl₂, and in an earlier test by 38 in VN."}, "notes": ["The spectrum is that of independent particles, without local fields or spin–orbit coupling. The free electrons' damping isn't calculated, but taken as 0.1 eV. The transitions between bands are smeared by 0.1 eV, and their lifetimes, which would smooth peaks and dips, are left out.", "A reflectance is a flat surface's at normal incidence, and the colour is that of its mirror reflection in daylight. They and ε are means over polarisations. The film is free-standing and has that mean ε, and the sunlight is AM1.5G. The sphere is far smaller than the wavelength, and a value for a range is a mean over photon energy.", "The lowest plasmon is taken as the first energy at which ε₁ rises through zero with an ε₂ under 2, or under 5 if that zero is sharp. The strongest peak of energy loss can lie far higher. Over 8 eV ε₁ often grazes zero, so the plasmon can be many eV wide, and another zero could have counted. Its energy hasn't been tested against measurement."], "structure": {"cell": {"a": 3.692, "c": 18.492}, "sites": [["Mg", "2a", 0, 0, 0], ["Ni", "2b", 0, 0, 0.5], ["Ni", "4d", 0, 0.5, 0.25], ["Ni", "8g", 0, 0.5, 0.0971], ["As", "4e", 0, 0, 0.3291]], "relaxed_in": "r²SCAN", "starting_structure": "a guess, made by putting other elements into a known structure and scaling its cell"}, "values": {"unscreened_plasma_energy_of_free_electrons_eV": 3.68, "least_unscreened_plasma_energy_over_polarisations_eV": 3.59, "polarisation_of_plasmon_and_onset": "none, as they are those of the mean ε", "lowest_plasmon_eV": 18.24, "interband_onset_eV": null, "reflectance_percent": {"450 nm": 52, "550 nm": 60, "633 nm": 63, "650 nm": 63}, "permittivity_at_633_nm": {"ε1": -7.6, "ε2": 20}, "interband_ε2": {"0.5 eV": 56, "0.75 eV": 52, "1 eV": 48, "1.25 eV": 39, "1.5 eV": 28, "2 eV": 19, "3 eV": 9.9, "5 eV": 5.7}, "plasmonic_quality_−ε1/ε2_at_633_nm": 0.38, "colour_CIELAB": {"L*": 82, "a*": -1, "b*": 8, "C*": 8}, "sunlight_absorbed_by_an_opaque_piece_percent": 37, "daylight_through_a_10_nm_film_percent": 25, "width_of_hyperbolic_range_eV": 0.0, "absorption_of_a_small_sphere_in_water_um2_per_um3": {"400 to 700 nm": 20, "700 to 1350 nm": 4.4}, "mean_interband_ε2_from_800_to_2500_nm": 44}, "ground_state": {"method": "r²SCAN", "program": "dft", "energy_above_hull_meV_per_atom": 79, "magnetic_order": "none"}, "notes_on_the_results": {"notes": ["The free electrons' plasma energy is 3.68 eV (3.6 across c and 3.9 along c). The mean ε₁ first rises through zero at 5.06 eV, but with an ε₂ of 5.7 that is too damped to count as a plasmon. The lowest zero that is sharp, or has little loss, is the plasmon at 18.24 eV.", "The mean ε₂ of the transitions between bands is already over 1 at 0.3 eV, the lowest energy that is looked at, so no onset is given. A clear window, in which it stays under 1 just above the plasmon, is looked for only where the plasmon lies under 5 eV.", "At 633 nm, depending on the polarisation, it reflects 59% across c and 69% along c, a contrast of 10 points.", "The absorption of a small sphere of it in water has no strong, clear peak between 0.5 and 5 eV, but rises to 68 μm² per μm³ by 5 eV. The sphere's plasmon needs ε₁ near −3.5 and a small ε₂.", "From 4.88 eV to 5.29 eV, ε₁ is negative for one polarisation and positive for another, and that is the widest of several such stretches. But to count as hyperbolic it has to be larger in size than ε₂ in both, and no such range is 0.05 eV wide. Within that stretch it comes nearest at 5.00 eV, where ε is −0.34 + 6.2i across c and 0.42 + 4.8i along c."]}, "run_times": {"this_property": ["r²SCAN single point with independent-particle optics (10 atoms, 576 k-points, 160 bands, k·p interpolation between the k-points): 1.8 min on 4 vCPUs (AMD EPYC)."]}}